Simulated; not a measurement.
{"title": "A matched pair for the selective deposition of HfO₂: HfCl₄, with BuCN as the inhibitor, on Ru(0001) and on HfO₂", "precursor": "HfCl₄ [hafnium tetrachloride]", "inhibitor": "BuCN [pentanenitrile]", "series": ["Selective deposition: HfCl₄ [hafnium tetrachloride], after each inhibitor, on two surfaces. The first is bare Ru(0001), and the second is amorphous HfO₂ with 6.7 OH per nm²"], "method": "Plane-wave PAW DFT, on periodic slabs. Learned potentials quenched any glass and proposed the poses and paths, and r²SCAN+rVV10 refined the lowest, so it gives the structures, bond lengths and charges. The other functionals' energies are single points on those structures, with hybrids only where the slab has a gap. A lower pose or path may exist, and only a few sorts of first reaction were searched. On a layer those were up to three sorts at what is left of the surface, and one attack on the inhibitor.", "known_errors": "Such calculations failed our test of whether they predict a measured selectivity. A kinetic rule, which we fixed beforehand, turned their energies into a call of growth on one surface, on the other, or with no selectivity. It was right for 22 of 50 published cases (44%), where always saying “no selectivity” is right for 25. Of the 25 selective cases it got 6 and had 3 backwards, and it called 9 of the other 25 selective. Where all the functionals agreed it was right for 19 of 38. On 24 further cases it got 11, as does that same guess. This tests the slabs, the energies and that rule together, and says nothing of any one energy's accuracy. The simpler comparisons of rates that are given here weren't tested themselves, and neither they nor the methods' agreement should be read as a forecast of whether or where a film grows. Each surface is one small, ideal patch, which is taken to stay as it is. A rate is that of the most reactive site that was found, however scarce, so a face with few such sites can seem as reactive as one with many. Steps, grain boundaries, dirt, later reactions, the precursor's decomposition in the gas and the growth of nuclei are left out, so a ratio of first steps' rates isn't a film's selectivity. This method's transition states missed our check against measurements: r²SCAN+rVV10 put 18 of 19, mostly of small molecules on silicon and metals, lower against the gas than experiments do, and was off by 0.38 eV on average (76% of their mean size, or 3.7 decades in a rate at 250 °C), and rev-vdW-DF2 by 0.30 eV (59%). A second check judged r²SCAN+rVV10's mean errors by pass marks that we fixed beforehand. Its measurements are mostly of small molecules, and its desorptions mostly of weakly bound ones, near 200 K. The 55 free-energy barriers to desorption from metals were 22% off, mostly too high, which passes, but is no better than guessing one value for all (rev-vdW-DF2 was 30% off, mostly too low, and misses). Without Au and Ag r²SCAN+rVV10's error is 32%, which would miss. The 31 on bare oxides and graphite were 18% off, which passes (rev-vdW-DF2 was 29% off, and misses). The 20 prefactors of desorption were 1.5 decades off, mostly too high, which only just passes, but is no better than guessing one value for all. The 16 free-energy barriers to a first reaction on metals were 26% off, mostly too low, which misses (rev-vdW-DF2 was 26% off, mostly too low, and misses). The 14 free-energy barriers to a layer's decomposition on metals were 51% off, mostly too high, which misses, and is no better than guessing one value for all (rev-vdW-DF2 was 50% off, and misses). The worst was four times too high, in a perfect layer that left its fragments no free site, and 3 more layers gave no value. The 10 chances that a precursor reacts at a collision were 4.2 decades off, too high in 8, which misses, and is no better than guessing one value for all (rev-vdW-DF2 was 4.0 decades off, too high in 8, and misses). About half of those references are our estimates from the dose that saturates a face, whereas the calculation is for its best site. The 12 chances that H₂ or CH₄ reacts at a collision with a metal were 1.6 decades off, too high in 12, which passes (rev-vdW-DF2 was 1.0 decades off, too high in 10, and passes). The 43 full layers' densities were 27% off, which misses. On metals the outcome was right for 42 of 43 molecules that react on heating, and 18 of 27 that leave whole, which misses. Another 5 of its slowest cases hadn't ended. No rate was checked for a precursor of Mo, Ru or Hf, on a native oxide, or for any precursor on a layer.", "definitions": "Energies are electronic ones, in eV, with no zero-point term. A binding energy, a top and a reaction energy count from the surface and the molecule apart, and are negative where they lie lower. A reaction's top is its highest saddle, or what stands in for one, and its products may lie higher still. Its barrier is that top above the whole molecule's bound state, as it's given. No barrier was searched between that state and the gas or a path's start, so the desorption barrier is taken as the binding's size. A reaction's values are those of the site where its path was followed, and its product may lie lower at another. A table of the fastest reaction's rates takes each method's own fastest at each temperature. But on a layer each reaction's way in from the gas was followed too, and gives the top where it's the harder step. A star marks what is bound to the surface, and ·H a molecule or ligand that has taken up a hydrogen.", "rates": {"about": "Rates are by transition-state theory, from each named method's energies on r²SCAN+rVV10's structures, with a value for each temperature. The spread is the range of the methods' logarithms. rev-vdW-DF2 and optB88-vdW are close kin, so their agreement shows little. Gases are ideal, with their translation, rigid rotation, symmetry number and spin. Calculated vibrations are r²SCAN+rVV10's harmonic ones, of the whole molecule and of the surface's light atoms that it engages. A small imaginary one counts as real, and any under 50 cm⁻¹ is raised to that. Vibrations from the clean face are r²SCAN+rVV10's harmonic ones for the same sort of state without the inhibitor, so they leave out any entropy that crowding takes. Estimated vibrations come from a rule of ours, which turns a gas's rigid motions into soft vibrations and is fitted to calculated ones, so their prefactors are only typical ones. On 919 calculated states, most of them outside that fit, it misses the free energy's thermal part by 12% on average (about 13-fold in a rate at 280 °C), and by far more with bulky ligands, so it's shifted to match a like calculated state where there is one. Every site is taken to cover 0.2 nm², to match the calculated one, to ignore its neighbours and to trap each molecule that strikes it while it's empty. Desorption follows from that by detailed balance. “At once” marks a constant over kT/h, about 10¹³ s⁻¹, where this theory fails and no spread is given. A reaction's rate is how fast an unreacted site is converted for good, if that were its only reaction. A product can fall back until its by-product leaves, or until a further step uses it up, which is assumed to take a second. Only the time that a site spends unreacted is counted, so a rate can exceed that step's. An H atom that splits off an arriving molecule on a metal is assumed not to return. The rate includes the wait for a molecule, so it can't exceed the collisions, and methods that all reach that limit may still differ on the barrier. Tunnelling, other conformers and a weakly bound molecule's free gliding are left out, so the spread isn't the whole error. These are single steps on an ideal face, and not rates of growth.", "celsius": [150, 250, 350], "pressures_Pa": {"precursor": 10, "inhibitor": 100}}, "surfaces": {"Ru(0001)": {"is": "bare Ru(0001)", "work_function_eV": {"r²SCAN+rVV10": 5.15}}, "HfO₂": {"is": "amorphous HfO₂ with 6.7 OH per nm²", "note": "This is one patch of 1.2 nm² of one glass, whose sites differ from each other and from other patches'.", "slab's_band_edges_from_the_vacuum_eV": {"r²SCAN+rVV10": {"highest_filled": -5.69, "lowest_empty": -1.4}, "HSE06-D3(BJ)": {"highest_filled": -6.39, "lowest_empty": -1.07}}}}, "precursor_on_the_clean_surfaces": {"Ru(0001)": {"cell": "1.01 nm², 64 atoms before the gas, 3×3 k-points and 510 eV", "whole_molecule": {"held_by": "4 bonds between its Hf and the face's Ru and 3 bonds between its Cl and the face's Ru", "shortest_distances_Å": {"its Hf to the face's Ru": 2.54, "its Cl to the face's Ru": 2.45}, "its_most_stretched_bond": "Hf–Cl, by 10%", "bader_charge_of_the_bound_molecule_e": -0.32, "binding_energy_eV": {"r²SCAN+rVV10": -2.91, "rev-vdW-DF2": -2.4, "optB88-vdW": -2.38, "spread": "0.53 eV (18%)"}, "vibrations": "calculated", "desorption": {"log10_prefactor_per_second_at_250_C": 17.1, "log10_rate_constant_per_second": {"r²SCAN+rVV10": [-16.3, -9.9, -5.6], "rev-vdW-DF2": [-10.2, -5.0, -1.4], "optB88-vdW": [-9.9, -4.7, -1.2], "spread": [6.4, 5.2, 4.4]}}}, "fastest_reaction_by_r²SCAN+rVV10_at_250_C": {"equation": "HfCl₄ → HfCl₃* + Cl*", "doubts": ["Some of these results are doubtful; see the notes after them."], "sort": "scission of its Hf–Cl bond", "lengths_at_its_top_Å": {"Hf–Cl, parting": 4.21}, "bader_charge_of_the_gas's_atoms_at_its_end_e": -0.28, "barrier_eV": {"r²SCAN+rVV10": 0.1, "rev-vdW-DF2": 0.08, "optB88-vdW": 0.13, "spread": "0.05 eV (50%)"}, "top_eV": {"r²SCAN+rVV10": -2.82, "rev-vdW-DF2": -2.32, "optB88-vdW": -2.24, "spread": "0.58 eV (21%)"}, "reaction_energy_eV": {"r²SCAN+rVV10": -2.92, "rev-vdW-DF2": -2.41, "optB88-vdW": -2.32, "spread": "0.60 eV (21%)"}, "vibrations": "calculated", "log10_prefactor_per_second_at_250_C": 12.7, "notes_on_the_results": {"doubts": ["By r²SCAN+rVV10 at 250 °C its product mostly falls back, so its rate rests on the assumed further step, and would be higher if that is quicker, as when its parts move apart on the metal or one of them desorbs.", "Its saddle is very loose, or another motion's."]}}, "log10_rate_of_the_fastest_reaction_per_site_per_second": {"r²SCAN+rVV10": [0.2, 0.2, 0.2], "rev-vdW-DF2": [0.2, 0.2, 0.2], "optB88-vdW": [-0.5, -0.4, -0.3], "spread": [0.7, 0.6, 0.5]}}, "HfO₂": {"cell": "1.19 nm², 105 atoms before the gas, 1×1 k-points and 540 eV", "whole_molecule": {"held_by": "2 bonds between its Hf and the face's O, 1 bond between its Cl and the face's Hf and 2 hydrogen bonds between its Cl and the face's H", "shortest_distances_Å": {"its Hf to the face's O": 2.13, "its Cl to the face's Hf": 2.75, "its Cl to the face's H": 2.24}, "its_most_stretched_bond": "Hf–Cl, by 9%", "bader_charge_of_the_bound_molecule_e": -0.12, "binding_energy_eV": {"r²SCAN+rVV10": -2.85, "rev-vdW-DF2": -2.36, "optB88-vdW": -2.59, "HSE06-D3(BJ)": -3.03, "ωB97M-V": -3.01, "spread": "0.67 eV (24%)"}, "vibrations": "calculated", "desorption": {"log10_prefactor_per_second_at_250_C": 17.6, "log10_rate_constant_per_second": {"r²SCAN+rVV10": [-15.0, -8.7, -4.5], "rev-vdW-DF2": [-9.2, -4.1, -0.6], "optB88-vdW": [-11.9, -6.3, -2.5], "HSE06-D3(BJ)": [-17.2, -10.5, -6.0], "ωB97M-V": [-16.9, -10.3, -5.9], "spread": [8.0, 6.4, 5.4]}}}, "fastest_reaction_by_r²SCAN+rVV10_at_250_C": {"equation": "O–H* + HfCl₄ → O–HfCl₃* + HCl", "sort": "exchange of its Cl with the face's O–H", "lengths_at_its_top_Å": {"O–H, parting": 1.39, "H–Cl, forming": 1.43, "Hf–O, forming": 1.88}, "barrier_eV": {"r²SCAN+rVV10": 1.2, "rev-vdW-DF2": 1.05, "optB88-vdW": 1.1, "HSE06-D3(BJ)": 1.26, "ωB97M-V": 1.41, "spread": "0.36 eV (30%)"}, "top_eV": {"r²SCAN+rVV10": -1.64, "rev-vdW-DF2": -1.31, "optB88-vdW": -1.49, "HSE06-D3(BJ)": -1.77, "ωB97M-V": -1.6, "spread": "0.46 eV (28%)"}, "reaction_energy_with_the_by_product_in_the_gas_eV": {"r²SCAN+rVV10": -1.53, "rev-vdW-DF2": -1.23, "optB88-vdW": -1.38, "HSE06-D3(BJ)": -1.68, "ωB97M-V": -1.65, "spread": "0.45 eV (29%)"}, "desorption_barrier_of_the_by_product_eV": {"r²SCAN+rVV10": 0.39, "rev-vdW-DF2": 0.37, "optB88-vdW": 0.41, "HSE06-D3(BJ)": 0.42, "ωB97M-V": 0.34, "spread": "0.08 eV (21%)"}, "vibrations": "calculated", "log10_prefactor_per_second_at_250_C": 12.5}, "log10_rate_of_the_fastest_reaction_per_site_per_second": {"r²SCAN+rVV10": [-0.6, 1.9, 3.5], "rev-vdW-DF2": [1.3, 3.3, 4.0], "optB88-vdW": [0.7, 2.9, 3.9], "HSE06-D3(BJ)": [-1.3, 1.3, 3.1], "ωB97M-V": [-1.5, 0.0, 2.0], "spread": [2.8, 3.3, 2.0]}, "other_reactions": [{"equation": "HfCl₄ → HfCl₃* + Cl*", "r²SCAN+rVV10": {"top_eV": -2.27, "reaction_energy_eV": -2.65}, "notes_on_the_results": {"doubts": ["At 250 °C its product mostly falls back."]}}]}}, "inhibitor_on_the_clean_surfaces": {"Ru(0001)": {"cell": "1.01 nm², 64 atoms before the gas, 3×3 k-points and 510 eV", "whole_molecule": {"held_by": "3 bonds between its N and the face's Ru and 3 bonds between its C and the face's Ru", "shortest_distances_Å": {"its N to the face's Ru": 2.03, "its C to the face's Ru": 2.16}, "its_most_stretched_bond": "C–N, by 16%", "bader_charge_of_the_bound_molecule_e": -0.85, "binding_energy_eV": {"r²SCAN+rVV10": -2.47, "rev-vdW-DF2": -2.15, "optB88-vdW": -2.03, "spread": "0.44 eV (18%)"}, "vibrations": "calculated", "desorption": {"log10_prefactor_per_second_at_250_C": 18.8, "log10_rate_constant_per_second": {"r²SCAN+rVV10": [-10.7, -5.0, -1.2], "rev-vdW-DF2": [-6.9, -1.9, 1.4], "optB88-vdW": [-5.5, -0.8, 2.3], "spread": [5.2, 4.2, 3.5]}}}, "fastest_reaction_by_r²SCAN+rVV10_at_250_C": {"equation": "BuCN → C₅H₈N* + H*, by C–H scission", "doubts": ["Some of these results are doubtful; see the notes after them."], "sort": "scission of one of its C–H bonds", "lengths_at_its_top_Å": {"C–H, parting": 1.6}, "bader_charge_of_the_gas's_atoms_at_its_end_e": -1.32, "barrier_eV": {"r²SCAN+rVV10": 0.75, "rev-vdW-DF2": 0.74, "optB88-vdW": 0.85, "spread": "0.11 eV (15%)"}, "top_eV": {"r²SCAN+rVV10": -1.73, "rev-vdW-DF2": -1.41, "optB88-vdW": -1.18, "spread": "0.55 eV (32%)"}, "vibrations": "calculated", "log10_prefactor_per_second_at_250_C": 12.8, "notes_on_the_results": {"doubts": ["By r²SCAN+rVV10 at 250 °C its H could return within a second, so its rate holds only if that H is carried off."]}}, "log10_rate_of_the_fastest_reaction_per_site_per_second": {"r²SCAN+rVV10": [5.1, 5.4, 5.4], "rev-vdW-DF2": [5.1, 5.4, 5.4], "optB88-vdW": [4.1, 5.3, 5.4], "spread": [1.0, 0.1, 0.0]}}, "HfO₂": {"cell": "1.19 nm², 105 atoms before the gas, 1×1 k-points and 540 eV", "whole_molecule": {"held_by": "1 bond between its N and the face's Hf", "shortest_distances_Å": {"its N to the face's Hf": 2.44}, "bader_charge_of_the_bound_molecule_e": 0.01, "binding_energy_eV": {"r²SCAN+rVV10": -1.18, "rev-vdW-DF2": -0.97, "optB88-vdW": -1.19, "HSE06-D3(BJ)": -1.23, "ωB97M-V": -1.23, "spread": "0.26 eV (22%)"}, "vibrations": "calculated", "desorption": {"log10_prefactor_per_second_at_250_C": 17.8, "log10_rate_constant_per_second": {"r²SCAN+rVV10": [5.0, 7.5, 9.1], "rev-vdW-DF2": [7.6, 9.5, 10.8], "optB88-vdW": [4.8, 7.3, 9.0], "HSE06-D3(BJ)": [4.4, 7.0, 8.7], "ωB97M-V": [4.4, 7.0, 8.7], "spread": [3.2, 2.5, 2.1]}}}, "fastest_reaction_by_r²SCAN+rVV10_at_250_C": {"equation": "O–H* + BuCN → O–(BuCN·H)*", "sort": "addition of the face's O–H across its C≡N bond", "lengths_at_its_top_Å": {"O–H, parting": 0.97, "H–N, forming": 2.68, "C–O, forming": 1.48}, "bader_charge_of_the_gas's_atoms_at_its_end_e": 0.18, "barrier_eV": {"r²SCAN+rVV10": 1.34, "rev-vdW-DF2": 1.32, "optB88-vdW": 1.45, "HSE06-D3(BJ)": 1.39, "ωB97M-V": 1.63, "spread": "0.31 eV (23%)"}, "top_eV": {"r²SCAN+rVV10": 0.16, "rev-vdW-DF2": 0.36, "optB88-vdW": 0.25, "HSE06-D3(BJ)": 0.16, "ωB97M-V": 0.41, "spread": "0.25 eV (156%)"}, "vibrations": "calculated", "log10_prefactor_per_second_at_250_C": 10.6}, "log10_rate_of_the_fastest_reaction_per_site_per_second": {"r²SCAN+rVV10": [-4.3, -3.8, -5.4], "rev-vdW-DF2": [-6.1, -6.3, -7.6], "optB88-vdW": [-5.5, -4.8, -6.3], "HSE06-D3(BJ)": [-4.8, -3.6, -4.9], "ωB97M-V": [-7.7, -5.8, -6.1], "spread": [3.4, 2.7, 2.7]}}}, "inhibitor_layers": {"Ru(0001)": {"form": "a layer of C₅H₈N from BuCN, held by N–Ru and C–Ru bonds (BuCN → C₅H₈N* + ½ H₂)", "molecules_in_the_cell": 4, "molecules_per_nm2": 2.5, "height_Å": 4.1, "bonds_to_the_face": {"C–Ru": {"for_each_molecule": 3.8, "mean_Å": 2.21}, "N–Ru": {"for_each_molecule": 3.0, "mean_Å": 2.1}}, "share_of_the_face_hidden_from_above": 0.85, "widest_opening_from_above_Å": 2.6, "widest_opening_with_one_missing_Å": 4.7, "energy_of_adding_the_first_eV": {"r²SCAN+rVV10": -1.81, "rev-vdW-DF2": -1.51, "optB88-vdW": -1.32, "spread": "0.49 eV (27%)"}}, "HfO₂": {"form": "a layer of C₅H₁₀N from BuCN, held by C–O and N–Hf bonds, in place of some of the face's H (BuCN + H* → C₅H₁₀N*)", "molecules_in_the_cell": 4, "molecules_per_nm2": 3.3, "height_Å": 4.5, "bonds_to_the_face": {"C–Hf": {"for_each_molecule": 0.5, "mean_Å": 2.64}, "C–O": {"for_each_molecule": 1.0, "mean_Å": 1.29}, "N–Hf": {"for_each_molecule": 0.8, "mean_Å": 2.26}}, "hydrogen_bonds": {"the face's O–H to its N": {"for_each_molecule": 0.2, "mean_Å": 2.17}}, "share_of_the_face_hidden_from_above": 0.91, "widest_opening_from_above_Å": 2.2, "widest_opening_with_one_missing_Å": 3.9, "face's_protons_left_in_the_cell": {"O–H": 4}, "energy_of_adding_the_first_eV": {"r²SCAN+rVV10": -1.43, "rev-vdW-DF2": -1.19, "optB88-vdW": -1.28, "HSE06-D3(BJ)": -1.46, "ωB97M-V": -1.27, "spread": "0.27 eV (19%)"}, "notes_on_the_results": {"doubts": ["By r²SCAN+rVV10 this form wouldn't be taken up in 100 s at 100 Pa and then stay for a second, between 100 and 300 °C, so the layer may not form."]}}}, "precursor_on_a_full_layer": {"Ru(0001)": {"cell": "1.57 nm², with 156 atoms in the slab and its layer, 2×2 k-points and a cutoff of 510 eV", "doubts": ["Some of these results are doubtful; see the notes after them."], "whole_molecule": {"held_by": "bonding of its Hf to an inhibitor's N, bonding of its Cl to the face's Ru and bonding of its Hf to the face's Ru", "shortest_distances_Å": {"its Cl to the face's Ru": 2.47, "its Hf to an inhibitor's N": 2.16}, "height_of_its_Hf_above_the_undisturbed_layer's_highest_heavy_atom_Å": 0.2, "bader_charge_of_the_bound_molecule_e": -0.05, "binding_energy_eV": {"r²SCAN+rVV10": -2.29, "rev-vdW-DF2": -1.92, "optB88-vdW": -2.16, "spread": "0.37 eV (16%)"}, "vibrations": "estimated", "desorption": {"log10_prefactor_per_second_at_250_C": 17.6, "log10_rate_constant_per_second": {"r²SCAN+rVV10": [-8.9, -3.8, -0.4], "rev-vdW-DF2": [-4.5, -0.3, 2.6], "optB88-vdW": [-7.4, -2.6, 0.6], "spread": [4.4, 3.5, 3.0]}}}, "reactions": "The products of scission of its Hf–Cl bond didn't keep their bonds as DFT relaxed them. The products of an attack at the N that anchors the inhibitor, with a ligand going to the face's Ru didn't keep their bonds as DFT relaxed them.", "notes_on_the_results": {"doubts": ["The search moved inhibitors by up to 1.9 Å across the face, and the energies include that. No barrier to those moves was calculated, so the layer may block more than this shows."]}}, "HfO₂": "It wasn't calculated, since this layer isn't shown to stay at any of these temperatures, by any of the methods."}, "precursor_on_a_layer_with_one_molecule_missing": {"Ru(0001)": {"cell": "1.57 nm², with 142 atoms in the slab and its layer, 2×2 k-points and a cutoff of 510 eV", "not_searched": ["No further reaction was searched, since in the learned potential the precursor reacts freely with the face itself."], "whole_molecule": {"held_by": "bonding of its Hf to an inhibitor's N, bonding of its Hf to the face's Ru and bonding of its Cl to the face's Ru", "shortest_distances_Å": {"its Hf to the face's Ru": 2.78, "its Hf to an inhibitor's N": 2.03}, "height_of_its_Hf_above_the_undisturbed_layer's_highest_heavy_atom_Å": -0.5, "bader_charge_of_the_bound_molecule_e": -0.21, "binding_energy_eV": {"r²SCAN+rVV10": -3.6, "rev-vdW-DF2": -3.05, "optB88-vdW": -3.14, "spread": "0.55 eV (15%)"}, "vibrations": "estimated", "desorption": {"log10_prefactor_per_second_at_250_C": 17.6, "log10_rate_constant_per_second": {"r²SCAN+rVV10": [-24.6, -16.5, -11.0], "rev-vdW-DF2": [-17.9, -11.1, -6.5], "optB88-vdW": [-19.0, -12.0, -7.3], "spread": [6.7, 5.4, 4.5]}}}, "fastest_reaction_by_r²SCAN+rVV10_at_250_C": {"equation": "HfCl₄ → HfCl₃* + Cl*", "doubts": ["Some of these results are doubtful; see the notes after them."], "sort": "scission of its Hf–Cl bond", "lengths_at_its_top_Å": {"Hf–Cl, parting": 2.93}, "barrier_eV": {"r²SCAN+rVV10": 0.15, "rev-vdW-DF2": 0.17, "optB88-vdW": 0.31, "spread": "0.16 eV (107%)"}, "top_eV": {"r²SCAN+rVV10": -3.45, "rev-vdW-DF2": -2.87, "optB88-vdW": -2.83, "spread": "0.62 eV (18%)"}, "reaction_energy_eV": {"r²SCAN+rVV10": -3.49, "rev-vdW-DF2": -2.91, "optB88-vdW": -2.86, "spread": "0.63 eV (18%)"}, "vibrations": "from the clean face and estimated", "log10_prefactor_per_second_at_250_C": 13.1, "notes_on_the_results": {"doubts": ["By r²SCAN+rVV10 at 250 °C its product mostly falls back, so its rate rests on the assumed further step, and would be higher if that is quicker, as when its parts move apart on the metal or one of them desorbs.", "Other bonds changed too, or an inhibitor was pushed up, and the energies include that."]}}, "log10_rate_of_the_fastest_reaction_per_site_per_second": {"r²SCAN+rVV10": [-1.3, -0.9, -0.7], "rev-vdW-DF2": [-1.6, -1.2, -0.9], "optB88-vdW": [-3.2, -2.5, -2.0], "spread": [1.9, 1.6, 1.3]}}, "HfO₂": "It wasn't calculated, since this layer isn't shown to stay at any of these temperatures, by any of the methods."}, "comparison": {"about": "These are calculated steps on ideal slabs, and no forecast of whether or where a film grows, even where the methods agree. A rule that we built on such steps called 22 of 50 published cases of selective deposition rightly (44%), where always saying “no selectivity” gets 25. What follows comes from the same states as the rates above. The precursor's uptake is how often an empty site gains it for at least a second. Where the bound molecule stays that long, every collision is assumed to count, less any that a calculated saddle before that state turns back. Otherwise it's the collisions times the chance of its likeliest reaction that leaves its central atom there. It has a range where a product can fall back or carry that atom off, or where the whole molecule, if it ignored its neighbours, would fill most sites but leaves within a second, as the further step that uses that state up takes a second or no time. Where r²SCAN+rVV10 has a by-product leave within that second, its calculated exit is the further step, and gives no range. By our own criterion the inhibitor stays where a lone molecule takes the layer's form within 100 s at 100 Pa, and then can't return to the gas within a second. A form that loses an H to a metal, or an acidic one to a bare metallic nitride's N or a metal's adsorbed O (whose hop to the metal is assumed), stays instead unless it's over 0.2 eV uphill in free energy, with that H adsorbed or gone as H₂ at 0.1 Pa, and always where we lack the H's energy. The layer is then taken to be complete, unless heat removes one of its molecules, or takes one over the top of a scission on a metal (other than a β hydrogen's), within a second, which may only thin it, and the precursor then has no rate. Nor has it where a form that wouldn't last crosses such a top, or loses one of two fragments other than H, sooner than it returns to the gas. Otherwise, where no form stays the surface is taken to be clean, though a few molecules may still break there, and where only another form does, whose layer wasn't calculated, the precursor has no rate. A layer is full by our own cut-off on what a further molecule gains, and a missing molecule's site is as it was before the inhibitor came. Further bonds, cross-links and reactions of a molecule's leftover ligands are left out, and only a few sorts of loss were searched. A form that has given off a by-product is assumed not to return, though on a hydroxylated oxide it might, by taking a neighbouring OH's proton.", "the_inhibitor's_fate": {"Ru(0001)": {"note": "These leave out its decomposition, which has no calculated rate.", "r²SCAN+rVV10": ["stays unless it decomposes", "stays unless it decomposes", "stays unless it decomposes"], "rev-vdW-DF2": ["stays unless it decomposes", "stays unless it decomposes", "stays unless it decomposes"], "optB88-vdW": ["stays in another form", "stays unless it decomposes", "stays unless it decomposes"]}, "HfO₂": {"r²SCAN+rVV10": ["reacts too slowly to stay", "doesn't stay", "doesn't stay"], "rev-vdW-DF2": ["reacts too slowly to stay", "doesn't stay", "doesn't stay"], "optB88-vdW": ["reacts too slowly to stay", "doesn't stay", "doesn't stay"], "HSE06-D3(BJ)": ["reacts too slowly to stay", "reacts too slowly to stay", "doesn't stay"], "ωB97M-V": ["reacts too slowly to stay", "reacts too slowly to stay", "doesn't stay"]}}, "log10_of_the_precursor's_uptake_on_Ru(0001)_over_that_on_HfO₂": {"without the inhibitor": {"r²SCAN+rVV10": [0.0, 0.0, 0.0], "rev-vdW-DF2": [0.0, 0.0, 0.0], "optB88-vdW": [0.0, 0.0, 0.0], "spread": [0.0, 0.0, 0.0]}}, "at_250_C": {"the inhibitor": "By r²SCAN+rVV10, on Ru(0001) the inhibitor stays unless it decomposes, and on HfO₂ it doesn't stay. On Ru(0001) no rate is given for the layer's loss by heat or H₂O.", "without the inhibitor": "By r²SCAN+rVV10, on Ru(0001) the precursor binds by 2.9 eV and stays, and is assumed to be taken up at every collision, which is an upper limit, as any barrier on its way in is left out. On HfO₂ the precursor binds by 2.8 eV and stays, and is assumed to be taken up at every collision, which is an upper limit, as any barrier on its way in is left out. Its calculated uptake is within tenfold on the two by all 3 methods. It's over 1 s⁻¹ on both by all 3 methods."}}}